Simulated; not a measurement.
{"formula": "CrMoO3", "space_group": "R-3", "property": "altermagnetism and spin splitting", "method": {"name": "r²SCAN+U (U = 1 eV on Cr and 2.7 eV on Mo)", "program": "our DFT code", "known_error": "Its classing of a given order agreed with a second analysis for all 137 antiferromagnets in our tests, so it is as sure as the calculated order and structure."}, "notes": ["In the calculated order, spins are opposed in all of the Cr–Mo pairs at 2.76 Å and in all of the Cr–Cr pairs at 2.96 Å. The real crystal's pattern can be another.", "The remaining notes are on the crystal's structure and ground state.", "In r²SCAN+U, our DFT code puts Mo₂O₃, of which our lists have no measured sample, 0.2 eV per Mo below a mixture of Mo and MoO₂, with the metal at its fitted energy. VASP, whose U acts on other orbitals, puts it 0.1 eV above. So the energy of a reaction in which trivalent Mo changes its valence is unsure by a few tenths of an eV per Mo, which can bear on the energy above the hull.", "The gap in r²SCAN+U may be too narrow, but a U on Mo or W can also open a gap in a crystal that is really a metal.", "r²SCAN+U can choose the wrong magnetic order, or give one to a crystal that really has none."], "caution": "The crystal's structure or ground state is in some doubt; see the notes after the results.", "values": {"is_altermagnet": false, "largest_spin_moment_within_a_sphere_μB": 2.42}, "structure": {"cell": {"a": 5.094, "c": 14.424}, "sites": [["Cr", "6c", 0, 0, 0.1552], ["Mo", "6c", 0, 0, 0.3468], ["O", "18f", 0.0118, 0.3138, 0.7553]], "relaxed_in": "r²SCAN+U (U = 1 eV on Cr and 2.7 eV on Mo)", "starting_structure": "a calculated one from the Open Quantum Materials Database"}, "ground_state": {"method": "r²SCAN+U", "program": "our DFT code", "energy_above_hull_meV_per_atom": 2, "magnetic_order": "antiferromagnetic"}, "notes_on_the_results": {"notes": ["It isn't an altermagnet, since an inversion takes one spin's atoms to the other's, which makes the two spins' bands the same at every k-point. None of the orders that were searched is one.", "The remaining notes are on the crystal's structure and ground state.", "A U works against bonds between atoms of Mo or W, and favours moments in their place: in our tests with r²SCAN, it removed the pairs of MoO₂'s measured structure, and took the real La₂Mo₂O₇ from 9 to 67 meV per atom above the hull. Here such atoms have moments and lie near enough to bond, so those moments, the structure and any gap may be false, and the crystal may seem more stable than it is."]}}